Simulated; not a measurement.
{"formula": "HgIn4I2Cl2", "space_group": "C2/m", "property": "effective masses", "method": {"name": "r²SCAN+rVV10 without spin–orbit coupling or phonons, as the bare bands' conductivity masses, averaged over each edge's carriers at 300 K", "program": "The DFT code and BoltzTraP2 26.3.1", "known_error": "In our tests against HSE06 with spin–orbit coupling, r²SCAN's mean masses were 8% off for the electrons of 12 semiconductors and 13% off for the holes of nine, which were mostly too light."}, "notes": ["A carrier's mass is the harmonic mean over directions.", "The distance to the next band is the least at one k-point, among the states within 0.1 eV of the edge.", "Spin–orbit coupling on its heavy atoms can change the masses markedly.", "Coordinates of k are in the reciprocal axes of the conventional cell."], "caution": "The crystal's structure or ground state is in some doubt; see the notes after the results.", "structure": {"cell": {"a": 20.671, "b": 4.631, "c": 6.397, "beta": 106.07}, "sites": [["Hg", "2a", 0, 0, 0], ["In", "4i", 0.2565, 0, 0.3045], ["In", "4i", 0.4525, 0, 0.2411], ["I", "4i", 0.1116, 0, 0.5326], ["Cl", "4i", 0.3211, 0, 0.9516]], "relaxed_in": "r²SCAN+rVV10", "starting_structure": "a calculated one from the Alexandria database"}, "values": {"electron_mass_mₑ": 0.42, "electron_masses_by_direction_mₑ": {"at 20° from c": 0.2, "along b": 0.59, "at 18° from [101]": 2.4}, "electron_density_of_states_mass_mₑ": 1.3, "effective_density_of_conduction_states_at_300_K_per_cm3": 3.6e+19, "conduction_bottom_at": "near k = (0, 0.43, 0)", "distance_to_the_next_conduction_band_eV": 0.3, "hole_mass_mₑ": 0.22, "hole_masses_by_direction_mₑ": {"at 6° from c": 0.13, "along b": 0.17, "at 6° from the normal to the bc plane": 4.3}, "hole_density_of_states_mass_mₑ": 0.52, "effective_density_of_valence_states_at_300_K_per_cm3": 9.4e+18, "valence_top_at": "zone-boundary point k = (1, 0, −0.5)", "distance_to_the_next_valence_band_eV": 1.27}, "ground_state": {"method": "r²SCAN+rVV10", "program": "dft", "energy_above_hull_meV_per_atom": 43, "magnetic_order": "none"}, "notes_on_the_results": {"notes": ["The remaining notes are on the crystal's structure and ground state.", "In r²SCAN+rVV10, a gap as narrow as this crystal's is often half the real one, or less."]}, "run_times": {"this_property": ["r²SCAN+rVV10 single point with band energies, 6 runs (9 atoms, 80 k-points): from 6 s (bands at 60 k-points) to 56 s (bands at 320 k-points) on 16 vCPUs, summing to 2.3 min.", "r²SCAN+rVV10 single point with band energies (9 atoms, 80 k-points, bands at 1 k-point): 13 s on 4 vCPUs (Intel Xeon).", "BoltzTraP2, band interpolation and Boltzmann transport (9 atoms, 3 bands, 594 irreducible k-points): 32 s on 4 vCPUs (AMD EPYC).", "Together these used 40 vCPU-minutes."]}}